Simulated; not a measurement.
{"formula": "RbScO2", "space_group": "P6_3/mmc", "property": "band gap under pressure", "method": {"name": "r²SCAN, from cells of slightly less and more volume with the shape and atoms relaxed, at 0 K", "program": "dft", "known_error": "In our tests of r²SCAN on nine mostly stiff crystals without moments, the gap's dE/d ln V was on average 1.0 eV from the measured one and its dE/dP 7 meV per GPa, though a soft crystal's error per GPa can be many times that."}, "notes": ["The remaining notes are on the crystal's structure and ground state.", "The gap in r²SCAN is typically 20 to 30% too narrow, by our tests."], "caution": "Some of these results are doubtful; see the notes after them.", "structure": {"cell": {"a": 3.249, "c": 12.786}, "sites": [["Rb", "2c", "1/3", "2/3", 0.25], ["Sc", "2a", 0, 0, 0], ["O", "4f", "1/3", "2/3", 0.584]], "relaxed_in": "r²SCAN", "starting_structure": "a measured one from the Crystallography Open Database"}, "values": {"gap_slope_with_pressure_meV_per_GPa": null, "gap_slope_with_log_volume_eV": null, "least_direct_gap_slope_with_log_volume_eV": -1.27, "hydrostatic_bulk_modulus_GPa": 106}, "ground_state": {"method": "r²SCAN", "program": "dft", "energy_above_hull_meV_per_atom": 0, "band_gap_eV": 4.01, "magnetic_order": "none"}, "notes_on_the_results": {"notes": ["With 2% less and more volume (steps of 0.02 in ln V), and the shape and atoms relaxed, the pressure changes by +2.22 and −2.03 GPa, which is a bulk modulus of 106 GPa. Each 1% of volume changes a by 0.31% and c by 0.38%.", "The r²SCAN gap changes by +3 meV when squeezed and by −23 meV when stretched. Those make no single slope. The squeezed side alone gives a dE/d ln V of −0.14 eV and the stretched side −1.13, and neither counts as a result.", "The least direct gap changes by +23 meV when squeezed and by −27 meV when stretched, so its dE/d ln V is −1.27 eV and its dE/dP is 12.0 meV per GPa."]}, "run_times": {"this_property": ["r²SCAN relaxation in a fixed cell, 5 runs (8 atoms, 432 k-points): from 9 s (1 step) to 17 s (3 steps) on 4 vCPUs (AMD EPYC), summing to 70 s.", "r²SCAN single point with band energies, 3 runs (8 atoms, 98 k-points, bands at 44 k-points): 7 to 8 s each on 4 vCPUs (AMD EPYC), summing to 22 s.", "Together these used 6.1 vCPU-minutes."]}}